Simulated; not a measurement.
{"formula": "SrHfO3", "space_group": "R-3c", "property": "infrared spectrum", "method": {"name": "r²SCAN, from the harmonic vibrations at Γ and the Born charges", "program": "dft", "known_error": "In our tests of r²SCAN on 200 measured infrared and Raman lines of 41 crystals, half of the frequencies were within 1.6% and nine in ten within 7%, soft ones worst, but no intensity was compared with a measurement."}, "notes": ["By symmetry, the optical modes are A1g + 4Eg, seen in Raman spectra alone; 3A2u + 5Eu, seen in infrared spectra alone; and 2A1u + 3A2g, seen in neither.", "Only a few kinds of bond are examined in naming a mode's motion, so it may also stretch others.", "The lines are at their harmonic, transverse frequencies, and a negative one is imaginary. Stability away from Γ wasn't calculated. Intensities are areas, averaged over directions and for a mole of the formula as it's written. A relative one has the largest as 100, and is null where symmetry forbids the line. Brackets give the direction of the field that is absorbed. Only the main shares of the kinetic energy are given.", "The values leave out spin–orbit coupling.", "The remaining notes are on the crystal's structure and ground state.", "The gap in r²SCAN is typically 20 to 30% too narrow, by our tests."], "caution": "Some of these results are doubtful; see the notes after them.", "values": {"infrared_active_lines": 8, "strongest_line_cm-1": null, "as_calculated_for_the_unstable_structure": {"strongest_line_cm-1": 268, "its_intensity_km_per_mol": 1473, "total_intensity_km_per_mol": 5535, "highest_polar_longitudinal_frequency_cm-1": 718, "lines": [{"frequency_cm-1": -32, "symmetry": "Eg", "relative_intensity": null, "raman_active": true, "kinetic_energy": "O 84%, Sr 16%"}, {"frequency_cm-1": 62, "symmetry": "A2u (∥ c)", "relative_intensity": 27, "raman_active": false, "kinetic_energy": "Sr 60%, O 33%"}, {"frequency_cm-1": 93, "symmetry": "A2g", "relative_intensity": null, "raman_active": false, "kinetic_energy": "Sr 97%"}, {"frequency_cm-1": 130, "symmetry": "Eu (⊥ c)", "relative_intensity": 18, "raman_active": false, "kinetic_energy": "Sr 55%, O 32%"}, {"frequency_cm-1": 162, "symmetry": "Eg", "relative_intensity": null, "raman_active": true, "kinetic_energy": "Sr 83%, O 17%"}, {"frequency_cm-1": 183, "symmetry": "Eu (⊥ c)", "relative_intensity": 49, "raman_active": false, "kinetic_energy": "O 51%, Hf 41%"}, {"frequency_cm-1": 199, "symmetry": "A2u (∥ c)", "relative_intensity": 45, "raman_active": false, "kinetic_energy": "O 53%, Hf 35%"}, {"frequency_cm-1": 214, "symmetry": "Eu (⊥ c)", "relative_intensity": 8, "raman_active": false, "kinetic_energy": "Hf 56%, O 35%"}, {"frequency_cm-1": 219, "symmetry": "A1u", "relative_intensity": null, "raman_active": false, "kinetic_energy": "Hf 97%"}, {"frequency_cm-1": 246, "symmetry": "A1g", "relative_intensity": null, "raman_active": true, "kinetic_energy": "O 100%"}, {"frequency_cm-1": 268, "symmetry": "Eu (⊥ c)", "relative_intensity": 100, "raman_active": false, "kinetic_energy": "O 67%, Hf 32%"}, {"frequency_cm-1": 311, "symmetry": "A1u", "relative_intensity": null, "raman_active": false, "kinetic_energy": "O 97%"}, {"frequency_cm-1": 378, "symmetry": "A2g", "relative_intensity": null, "raman_active": false, "kinetic_energy": "O 97%"}, {"frequency_cm-1": 418, "symmetry": "Eg", "relative_intensity": null, "raman_active": true, "kinetic_energy": "O 100%"}, {"frequency_cm-1": 525, "symmetry": "A2u (∥ c)", "relative_intensity": 49, "raman_active": false, "kinetic_energy": "O 99%", "motion": "stretches Hf–O"}, {"frequency_cm-1": 549, "symmetry": "Eu (⊥ c)", "relative_intensity": 81, "raman_active": false, "kinetic_energy": "O 99%", "motion": "stretches Hf–O"}, {"frequency_cm-1": 597, "symmetry": "Eg", "relative_intensity": null, "raman_active": true, "kinetic_energy": "O 100%", "motion": "stretches Hf–O"}, {"frequency_cm-1": 825, "symmetry": "A2g", "relative_intensity": null, "raman_active": false, "kinetic_energy": "O 100%", "motion": "stretches Hf–O"}]}}, "structure": {"cell": {"a": 5.8, "c": 14.106}, "sites": [["Sr", "6a", 0, 0, 0.25], ["Hf", "6b", 0, 0, 0], ["O", "18e", 0.4371, 0, 0.25]], "relaxed_in": "r²SCAN", "starting_structure": "a calculated one from the Open Quantum Materials Database"}, "ground_state": {"method": "r²SCAN", "program": "dft", "energy_above_hull_meV_per_atom": 0, "magnetic_order": "none"}, "notes_on_the_results": {"notes": ["The second strongest line, at 549 cm⁻¹, is 81% as strong as the strongest, so a small error could make them change places. No line or strength counts as a value, since the structure is unstable.", "The Born charges, as means over directions and each element's atoms, are 2.50 for Sr, 5.63 for Hf and −2.71 for O. A line's dipole needn't follow from the mean Born charges, since their principal values run from −4.39 to −1.77 for O.", "An imaginary frequency means that in r²SCAN the crystal would distort along that vibration. Moving the atoms along the vibration at 32i cm⁻¹ would lower the space group to C2/c, or further, depending on how its components are combined."]}, "run_times": {"this_property": ["r²SCAN DFPT Γ-point phonons, permittivity and Born charges with their ground state (10 atoms, 4×4×4 k-mesh, further k-points of its own for the field's response): 14 s on 16 vCPUs (AMD EPYC)."]}}